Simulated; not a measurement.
{"formula": "Mg2IrAg", "space_group": "P4/mmm", "property": "optical response and colour of a metal", "method": {"name": "r²SCAN", "program": "dft", "known_error": "In our tests on 21 metals, its reflectance near 633 nm missed the measured one by 4 percentage points in the median, but by 19 to 28 in copper, TiN and AuAl₂, and in an earlier test by 38 in VN."}, "notes": ["The spectrum is that of independent particles, without local fields or spin–orbit coupling. The free electrons' damping isn't calculated, but taken as 0.1 eV. The transitions between bands are smeared by 0.1 eV, and their lifetimes, which would smooth peaks and dips, are left out.", "A reflectance is a flat surface's at normal incidence, and the colour is that of its mirror reflection in daylight. They and ε are means over polarisations. The film is free-standing and has that mean ε, and the sunlight is AM1.5G. The sphere is far smaller than the wavelength, and a value for a range is a mean over photon energy.", "r²SCAN puts the filled d bands of Ag too high, so any transitions from them begin too low, in a true metal by some tenths of an eV.", "The lowest plasmon is taken as the first energy at which ε₁ rises through zero with an ε₂ under 2, or under 5 if that zero is sharp. The strongest peak of energy loss can lie far higher. Over 8 eV ε₁ often grazes zero, so the plasmon can be many eV wide, and another zero could have counted. Its energy hasn't been tested against measurement."], "values": {"unscreened_plasma_energy_of_free_electrons_eV": 6.24, "least_unscreened_plasma_energy_over_polarisations_eV": 3.68, "polarisation_of_plasmon_and_onset": "across c", "lowest_plasmon_eV": 13.9, "interband_onset_eV": null, "reflectance_percent": {"450 nm": 52, "550 nm": 60, "633 nm": 65, "650 nm": 65}, "permittivity_at_633_nm": {"ε1": -5.3, "ε2": 13}, "interband_ε2": {"0.5 eV": 31, "0.75 eV": 20, "1 eV": 17, "1.25 eV": 19, "1.5 eV": 19, "2 eV": 12, "3 eV": 13, "5 eV": 3.8}, "plasmonic_quality_−ε1/ε2_at_633_nm": 0.41, "colour_CIELAB": {"L*": 82, "a*": 2, "b*": 7, "C*": 7}, "sunlight_absorbed_by_an_opaque_piece_percent": 34, "daylight_through_a_10_nm_film_percent": 31, "width_of_hyperbolic_range_eV": 0.0, "absorption_of_a_small_sphere_in_water_um2_per_um3": {"400 to 700 nm": 21, "700 to 1350 nm": 4.0}, "mean_interband_ε2_from_800_to_2500_nm": 20}, "structure": {"cell": {"a": 4.484, "c": 3.176}, "sites": [["Mg", "2e", 0, 0.5, 0.5], ["Ir", "1a", 0, 0, 0], ["Ag", "1c", 0.5, 0.5, 0]], "relaxed_in": "r²SCAN", "starting_structure": "a calculated one from the Open Quantum Materials Database"}, "ground_state": {"method": "r²SCAN", "program": "dft", "energy_above_hull_meV_per_atom": 13, "magnetic_order": "none"}, "notes_on_the_results": {"notes": ["The free electrons' plasma energy is 6.24 eV (7.2 across c and 3.7 along c). The plasmon is given for light polarised across c, where the crystal conducts best. That polarisation's ε₁ first rises through zero at 6.02 eV, but with an ε₂ of 2.6 that is too damped to count as a plasmon. With such a loss a zero counts only if its width is under a fifth of its energy, and this one's width is 1.38 eV. The lowest zero that is sharp, or has little loss, is the plasmon at 13.90 eV.", "Up to 8 eV, the mean ε₂ of the transitions between bands has local peaks of 16 at 2.5 eV and 3.5 at 6.4 eV. For light polarised across c, the ε₂ of the transitions between bands is already over 1 at 0.3 eV, the lowest energy that is looked at, so no onset is given. A clear window, in which it stays under 1 just above the plasmon, is looked for only where the plasmon lies under 5 eV.", "At 633 nm, by axis, ε is −13 + 9.9i across c and 9.5 + 19i along c. Depending on the polarisation, it reflects 73% across c and 48% along c, a contrast of 26 points by the unrounded values.", "The absorption of a small sphere of it in water has no strong, clear peak between 0.5 and 5 eV, but rises to 134 μm² per μm³ by 5 eV. The sphere's plasmon needs ε₁ near −3.5 and a small ε₂.", "From 0.68 eV to 2.57 eV, ε₁ is negative for one polarisation and positive for another, and that is the widest of several such stretches. But to count as hyperbolic it has to be larger in size than ε₂ in both, and no such range is 0.05 eV wide. Within that stretch it comes nearest at 0.97 eV, where ε is −50 + 22i across c and 15 + 21i along c.", "The remaining notes are on the crystal's structure and ground state.", "The crystal lies 13 meV per atom above another structure of this formula, one from OQMD in space group P4/mmm too but with its atoms arranged differently."]}, "run_times": {"this_property": ["r²SCAN single point with independent-particle optics (4 atoms, 882 k-points, 441-point k-mesh for the optics, 55 bands, k·p interpolation between the k-points): 26 s on 4 vCPUs (Intel Xeon)."]}}